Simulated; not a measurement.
{"formula": "Sr4O3F2", "space_group": "C2/m", "property": "effective masses", "method": {"name": "r²SCAN without spin–orbit coupling or phonons, as the bare bands' conductivity masses, averaged over each edge's carriers at 300 K", "program": "The DFT code and BoltzTraP2 26.3.1", "known_error": "We have no test on bands as narrow as its holes', whose masses depend strongly on the functional, and whose real carriers often hop as small polarons, while in our tests the electrons' masses of 12 semiconductors were 8% off HSE06's."}, "notes": ["A carrier's mass is the harmonic mean over directions.", "The distance to the next band is the least at one k-point, among the states within 0.1 eV of the edge.", "Values are capped at 50 mₑ. A heavier mass is only rough, and the interpolation's noise can make it far too light.", "Coordinates of k are in the reciprocal axes of the conventional cell.", "The remaining notes are on the crystal's structure and ground state.", "The gap in r²SCAN is typically 20 to 30% too narrow, by our tests."], "values": {"electron_mass_mₑ": 0.53, "electron_masses_by_direction_mₑ": {"at 14° from [101]": 0.43, "across that direction": 0.61}, "electron_density_of_states_mass_mₑ": 0.53, "effective_density_of_conduction_states_at_300_K_per_cm3": 9.7e+18, "conduction_bottom_at": "Γ", "distance_to_the_next_conduction_band_eV": 1.48, "hole_mass_mₑ": 4.3, "hole_masses_by_direction_mₑ": {"along b": 2.2, "along a": 3.9, "normal to the ab plane": "over 50"}, "hole_density_of_states_mass_mₑ": 8.2, "effective_density_of_valence_states_at_300_K_per_cm3": 5.9e+20, "valence_top_at": "zone-boundary point k = (0, 0, 0.5)", "distance_to_the_next_valence_band_eV": 0.01}, "structure": {"cell": {"a": 12.256, "b": 3.626, "c": 9.265, "beta": 124.14}, "sites": [["Sr", "4i", 0.2321, 0, 0.2953], ["Sr", "4i", 0.4093, 0, 0.1099], ["O", "2a", 0, 0, 0], ["O", "4i", 0.2007, 0, 0.8166], ["F", "4i", 0.3634, 0, 0.62]], "relaxed_in": "r²SCAN", "starting_structure": "a calculated one from the Alexandria database"}, "ground_state": {"method": "r²SCAN", "program": "dft", "energy_above_hull_meV_per_atom": 81, "magnetic_order": "none"}, "notes_on_the_results": {"notes": ["The valence band comes within 0.02 eV of its top at Γ too.", "Holes, whose edge lies at the zone-boundary point k = (0, 0, 0.5): 2.24 mₑ along b, 3.93 along a and 580 normal to the ab plane, with a harmonic mean of 4.27. Their band comes within 0.02 eV of that edge at Γ, where the gap counts as direct. Their density-of-states mass, with all bands and valleys, is 8.17 mₑ. At the edge's own wavevector, the next band lies 0.06 eV lower. Among the states within 0.1 eV of the edge, that vertical distance falls to about 0.01 eV."]}, "run_times": {"this_property": ["r²SCAN single point with band energies (9 atoms, 81 k-points, bands at 88 k-points): 14 s on 4 vCPUs (AMD EPYC).", "r²SCAN single point with band energies, 4 runs (9 atoms, 81 k-points): from 7 s (bands at 320 k-points) to 10 s (bands at 297 k-points) on 16 vCPUs (AMD EPYC), summing to 35 s.", "BoltzTraP2, band interpolation and Boltzmann transport (9 atoms, 6 bands, 618 irreducible k-points): 9 s on 4 vCPUs (AMD EPYC).", "Together these used 11 vCPU-minutes."]}}